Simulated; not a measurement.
{"formula": "RuO2", "space_group": "Pa-3", "property": "relaxed structure and ground state", "method": {"name": "PBE", "program": "dft", "in_general": "The crystal is relaxed with density functional theory in a plane-wave PAW code, using PBE, a GGA functional, with spin. DFT starts from a learned potential's guess (PET-MAD or PET-OMat) where that lies near the starting structure, and from the starting structure too where the guess goes far. A few collinear magnetic orders are tried wherever a moment survives, and the relaxation keeps the starting symmetry unless such an order lowers it. All this is at 0 K, for perfectly ordered crystals, without zero-point energy, spin–orbit coupling, a Hubbard U or long-range dispersion forces."}, "structure": {"cell": {"a": 4.874}, "sites": [["Ru", "4a", 0, 0, 0], ["O", "8c", 0.3504, 0.3504, 0.3504]], "relaxed_in": "PBE", "starting_structure": "a calculated one from the Materials Project", "before_relaxation": {"space_group": "Pa-3", "cell": {"a": 4.842}, "sites": [["Ru", "4a", 0, 0, 0], ["O", "8c", 0.3509, 0.3509, 0.3509]]}}, "values": {"volume_Å3_per_atom": 9.65, "density_g_per_cm3": 7.63, "formation_energy_eV_per_atom": -0.948, "band_gap_eV": 0.0, "magnetic_order": "none"}, "notes_on_the_results": {"notes": ["Relaxed RuO₂: space group Pa-3, 12 atoms in the primitive cell, 9.65 Å³ per atom, 7.63 g/cm³", "Neighbours: Ru has 6 O at 2.00 Å [RuO₆ octahedron, angles 82 to 98°]. O has 3 Ru at 2.00 Å. The shortest Ru–Ru distance is 3.45 Å.", "Formation energy: −0.948 eV per atom, from hcp Ru (space group P6_3/mmc) and O₂ molecules.", "Magnetism: no moments. No lower state came from starting with parallel or opposed spins.", "Band gap (PBE): none, so it is a metal. The density of states at the Fermi level, averaged over about 0.1 eV, is 0.48 per eV per atom."]}, "run_times": {"this_calculation": ["PBE single point, 10 runs: from 2 s (12 atoms, 250 k-points, light settings) to 69 s (24 atoms, 128 k-points, spin-polarised, light settings) on 4 vCPUs, summing to 3.2 min.", "PBE single point (24 atoms, 5×5×5 k-mesh, spin-polarised, light settings): 6 s on 16 vCPUs (AMD EPYC).", "PBE relaxation (12 atoms, 432 k-points, 5 steps): 27 s on 4 vCPUs (Intel Xeon).", "PBE single point with band energies (12 atoms, 432 k-points, bands at 121 k-points): 14 s on 4 vCPUs (Intel Xeon).", "Together these used 17 vCPU-minutes."]}}